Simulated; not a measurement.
{"formula": "Rb3AuSi4", "space_group": "Pmmn", "property": "relaxed structure and formation energy", "method": {"name": "r²SCAN", "program": "dft", "known_error": "On alloys and other crystals with few anions or none in our tests, it missed measured formation enthalpies by 0.05 eV per atom and volumes by 1.5% on average. Its competing phases and elements may have used any of our builds. Put on one zero, their energies agreed within 0.13 meV per atom in nine of ten, but about one magnetic run in fifty ended in another state."}, "notes": ["A learned potential took the relaxation's first steps, and DFT finished it. No distortion of lower symmetry was looked for, except any that an order of spins or orbitals brings, so the crystal may be unstable against one.", "The values with spin–orbit coupling rest on a further run, with no atom moved. All the others leave it out.", "The hull is built from a list of measured and predicted phases of these elements, in the same method. Most of those were relaxed by a learned potential and then loosely by DFT, which in a few left the potential's cell as it was.", "In our tests the cohesive energies of 22 transition metals missed by 0.4 eV per atom on average, and a compound carries its elements' errors in proportion.", "A label such as Rb1 counts that element's sites, in the structure's order.", "The formation energy is relative to bcc Rb, fcc Au and diamond Si.", "Our list of phases has no other structure of this formula, so none was compared.", "In an intermetallic compound, boride, carbide or silicide of a transition metal, the gap in r²SCAN can be too wide as well as too narrow."], "structure": {"origin_choice": 2, "cell": {"a": 6.947, "b": 12.429, "c": 5.93}, "sites": [["Rb", "2a", 0.25, 0.25, 0.0691], ["Rb", "4e", 0.25, 0.0189, 0.6602], ["Au", "2b", 0.25, 0.75, 0.8066], ["Si", "4e", 0.25, 0.6468, 0.1723], ["Si", "4f", 0.5671, 0.25, 0.5623]], "relaxed_in": "r²SCAN", "before_relaxation": {"source": "a calculated one, made by putting other elements into a structure from the Materials Project or the Crystallography Open Database and relaxing it with the learned potential PET-OMat", "space_group": "Pmmn", "origin_choice": 2, "cell": {"a": 6.907, "b": 12.561, "c": 5.988}, "sites": [["Rb", "2a", 0.25, 0.25, 0.0773], ["Rb", "4e", 0.25, 0.0164, 0.666], ["Au", "2b", 0.25, 0.75, 0.8074], ["Si", "4e", 0.25, 0.646, 0.1733], ["Si", "4f", 0.5627, 0.25, 0.564]]}}, "values": {"formation_energy_eV_per_atom": -0.209, "energy_above_hull_meV_per_atom": 0, "cohesive_energy_eV_per_atom": 3.25, "band_gap_eV": 1.02, "gap_is_direct": false, "least_direct_gap_eV": 1.25, "density_g_per_cm3": 3.67, "volume_Å3_per_atom": 32.0, "magnetic_order": "none", "formation_energy_with_spin_orbit_eV_per_atom": -0.212, "band_gap_with_spin_orbit_eV": 0.94, "least_direct_gap_with_spin_orbit_eV": 1.18, "dimensions_of_bonding": 3, "is_polar": false, "nearest_neighbours_Å": {"Si–Si": 2.39, "Au–Si": 2.52, "Rb–Au": 3.45}, "neighbours": {"Rb1": "2 Au at 3.55 Å, 8 Si (2 at 3.66, 2 at 3.73 and 4 at 3.97 Å) and 4 Rb (2 at 3.76 and 2 at 4.53 Å)", "Rb2": "1 Au at 3.45 Å, 8 Si at 3.55 to 3.95 Å and 4 Rb (1 at 3.76, 2 at 3.99 and 1 at 4.53 Å)", "Au": "4 Si (2 at 2.52 and 2 at 2.53 Å) and 4 Rb (2 at 3.45 and 2 at 3.55 Å)", "Si1": "3 Si (2 at 2.39 and 1 at 2.57 Å), 1 Au at 2.52 Å and 6 Rb at 3.55 to 3.97 Å", "Si2": "3 Si (2 at 2.39 and 1 at 2.54 Å), 1 Au at 2.53 Å and 6 Rb at 3.66 to 3.81 Å"}, "lowest_mixture_of_other_formulas": [{"formula": "RbSi", "space_group": "P-43n", "share_of_atoms": 0.583, "formation_energy_eV_per_atom": -0.127, "structure_is_from": "the Materials Project"}, {"formula": "Rb2Au3Si2", "space_group": "P2_1/c", "share_of_atoms": 0.292, "formation_energy_eV_per_atom": -0.331, "structure_is_from": "Alexandria"}, {"formula": "Si", "share_of_atoms": 0.125}], "energy_above_that_mixture_meV_per_atom": -38}, "notes_on_the_results": {"notes": ["The relaxed crystal is itself among the listed phases, one built by analogy with a form of Rb₃AuGe₄.", "No moments survive from a start with parallel spins.", "The band gap is indirect, from Γ to the zone-boundary point k = (0.5, 0.5, 0). The least direct gap lies at a point near k = (0.03, 0.02, 0.03). Here k is in the reciprocal axes of the conventional cell."]}, "run_times": {"relaxation_and_ground_state": ["The learned potential PET-MAD, first guess at the structure, which DFT may not use (16 atoms): 13 s on 4 vCPUs (AMD EPYC).", "r²SCAN single point, 3 runs (16 atoms): from 10 s (18 k-points) to 31 s (16 k-points, spin-polarised) on 4 vCPUs (Intel Xeon), summing to 57 s.", "r²SCAN relaxation (16 atoms, 16 k-points, 5 steps): 18 s on 4 vCPUs (Intel Xeon).", "r²SCAN single point with band energies, 6 runs (16 atoms, 16 k-points): from 14 s (bands at 6 k-points) to 34 s (bands at 12 k-points) on 4 vCPUs (Intel Xeon), summing to 2.1 min.", "r²SCAN+SOC single point with band energies (16 atoms, 18 k-points, bands at 14 k-points): 55 s on 4 vCPUs (Intel Xeon 6975P-C).", "Together these used 18 vCPU-minutes."]}}